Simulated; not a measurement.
{"formula": "K2Mg3AcF12", "space_group": "R-3m", "property": "magnetic ground state among collinear orders", "method": {"name": "r²SCAN", "program": "dft", "known_error": "On oxides and halides that come out as metals without a U in our tests, it told rightly whether a magnet has a net moment or is an antiferromagnet in 25 of 44, and gave moments to 32 of 38 that have no magnetic order."}, "notes": ["The moments are spins alone, and a site's is that within a sphere whose radius is about 0.4 of its atom's shortest bond.", "A label such as F2 counts that element's sites, in the structure's order.", "The values with spin–orbit coupling rest on a further run, with no atom moved and the spins started along c. All the others leave it out.", "r²SCAN can give a metal moments that are too large, or that the real one lacks, and can choose the wrong order."], "caution": "Some of these results are doubtful; see the notes after them.", "values": {"magnetic_order": "ferromagnetic", "kind_of_order_is_decided_in_this_method": false, "net_moment_μB_per_formula_unit": 1.0, "magnetisation_T": 0.045, "site_moments_μB": {"F2": 0.14}, "spin_polarisation_at_fermi_level_percent": -100, "whole_band_gap_of_the_insulating_spin_eV": 8.19, "with_spin_orbit": {"net_spin_moment_μB_per_formula_unit": 1.0}, "without_it_on_the_same_k_points": {"net_spin_moment_μB_per_formula_unit": 1.0}, "list_of_orders": [{"order": "parallel spins", "energy_meV_per_magnetic_atom": 0}, {"order": "spins opposed in 1/3 of the F2–F2 pairs at 2.89 Å and all at 3.97 Å", "energy_meV_per_magnetic_atom": 7.0}, {"order": "parallel spins on F2 with the smaller F2 opposed", "energy_meV_per_magnetic_atom": 7.6}, {"order": "no moments", "energy_meV_per_magnetic_atom": 19.5}]}, "structure": {"cell": {"a": 7.389, "c": 16.455}, "sites": [["K", "6c", 0, 0, 0.3952], ["Mg", "9d", 0.5, 0, 0.5], ["Ac", "3a", 0, 0, 0], ["F", "18h", 0.124, 0.876, 0.139], ["F", "18h", 0.1434, 0.8566, 0.7141]], "relaxed_in": "r²SCAN", "starting_structure": "a calculated one from the Alexandria database"}, "ground_state": {"method": "r²SCAN", "program": "dft", "energy_above_hull_meV_per_atom": 100}, "notes_on_the_results": {"notes": ["By their coarse meshes of k-points, the list's energies can be several meV off.", "The polarisation is averaged over about 0.1 eV, and is negative since it favours the minority spin.", "The magnetic order is undecided, since a rougher run with opposed spins, which are slight within the atomic spheres, ended near or below parallel spins and wasn't followed up. The values are for the lowest of the other states.", "No state is clearly lower than this one, of those found from 12 collinear starts. The list's distances and energies, per magnetic atom, are from rougher runs with fewer k-points, on the structure relaxed from parallel spins. With the two compared states relaxed and with the full k-points, the best other state lies 6.5 meV per magnetic atom higher. One rougher run, whose opposed spins are slight within the atomic spheres, ended 1.6 meV per magnetic atom above parallel spins, and isn't counted among the other states. So parallel spins may lead by less or not at all. The atoms that count as magnetic here are half of the F.", "The ground state's Fermi level lies about 0.1 eV below a gap of about 7.7 eV, with 1 hole between them for every 18 atoms. It is a half-metal, with its gap in the majority spin. The crystal's carriers and moments are those of holes in its anions' p bands. A functional without exact exchange spreads such holes too far, and so can a hybrid on the same symmetric structure. A real crystal would probably trap them, on single anions or in bonds between two, and not be a magnetic metal."]}}